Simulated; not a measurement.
{"formula": "ZrTi2Nb", "space_group": "P4/mmm", "property": "altermagnetism and spin splitting", "method": {"name": "r²SCAN", "program": "dft", "known_error": "Its classing of a given order agreed with a second analysis for all 137 antiferromagnets in our tests, so it is as sure as the calculated order and structure."}, "notes": ["The remaining notes are on the crystal's structure and ground state.", "r²SCAN can give a metal moments that are too large, or that the real one lacks, and can choose the wrong order."], "structure": {"cell": {"a": 3.378, "c": 6.767}, "sites": [["Zr", "1a", 0, 0, 0], ["Ti", "2h", 0.5, 0.5, 0.2787], ["Nb", "1b", 0, 0, 0.5]], "relaxed_in": "r²SCAN", "starting_structure": "a calculated one from the Alexandria database"}, "values": {"is_altermagnet": false, "largest_spin_moment_within_a_sphere_μB": 1.11}, "ground_state": {"method": "r²SCAN", "program": "dft", "energy_above_hull_meV_per_atom": 39, "magnetic_order": "antiferromagnetic"}, "notes_on_the_results": {"notes": ["In the calculated order, spins are opposed in all of the Ti–Ti pairs at 3.00 Å and in all at 3.38 Å. The real crystal's pattern can be another.", "It isn't an altermagnet, since a translation takes one spin's atoms to the other's, which makes the two spins' bands the same at every k-point. None of the orders that were searched is one."]}}